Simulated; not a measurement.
{"formula": "Ca4MgGa3", "space_group": "P4/mmm", "property": "Bader charges", "method": {"name": "r²SCAN, with Bader's analysis of the density", "program": "our DFT code", "known_error": "In our tests on over 100 crystals, our DFT code's and VASP's mean charges of an element differed by 0.01 e in the median, and by about 0.3 e at most, in perchlorates, where our DFT code's match a calculation with all the electrons."}, "notes": ["Sites are numbered by element in the order of the structure's list, and are given only where an element's atoms differ by 0.05 e or more.", "A Bader charge is not an oxidation state: in a salt it's usually smaller, and in an alloy it also counts how the atoms share the space.", "Our own script averages the atoms' charges, and gives any maximum of the density on a bond between two like atoms of a non-metal or metalloid to those atoms.", "Electrons between the atoms, as in an electride, count as an atom's unless the density has a maximum there."], "values": {"mean_charges_e": {"Ca": 1.28, "Mg": -0.2, "Ga": -1.63}, "charges_of_unlike_sites_e": {"Ga1": -1.69, "Ga2": -1.85, "Ga3": -1.36}, "mean_basin_volumes_Å3": {"Ca": 15.5, "Mg": 27.4, "Ga": 38.2}}, "structure": {"cell": {"a": 5.261, "c": 7.377}, "sites": [["Ca", "4i", 0, 0.5, 0.2618], ["Mg", "1a", 0, 0, 0], ["Ga", "1b", 0, 0, 0.5], ["Ga", "1c", 0.5, 0.5, 0], ["Ga", "1d", 0.5, 0.5, 0.5]], "relaxed_in": "r²SCAN", "starting_structure": "a calculated one from the Alexandria database"}, "ground_state": {"method": "r²SCAN", "program": "our DFT code", "energy_above_hull_meV_per_atom": 61, "magnetic_order": "none"}, "run_times": {"this_property": ["Our DFT code, r²SCAN single point with Bader charges (8 atoms, 490 k-points): 20 s on 4 vCPUs (AMD EPYC)."]}}